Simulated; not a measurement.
{"formula": "SrPtAs2", "space_group": "Cmcm", "property": "relaxed structure and formation energy", "method": {"name": "r²SCAN", "program": "our DFT code", "known_error": "On compounds other than oxides and halides in our tests, it missed measured formation enthalpies by 0.06 eV per atom and volumes by 1.6% on average. Its competing phases and elements may have used any of our builds. Put on one zero, their energies agreed within 0.13 meV per atom in nine of ten, but about one magnetic run in fifty ended in another state."}, "notes": ["A learned potential took the relaxation's first steps, and DFT finished it. No distortion of lower symmetry was looked for, except any that an order of spins or orbitals brings, so the crystal may be unstable against one.", "The values with spin–orbit coupling rest on a further run, with no atom moved. All the others leave it out. In our tests on six compounds, our DFT code and VASP differed by 0.01 eV per atom on average in the coupling's effect on the formation energy.", "The hull is built from a list of measured and predicted phases of these elements, in the same method. Most of those were relaxed by a learned potential and then loosely by DFT, which in a few left the potential's cell as it was.", "In our tests the cohesive energies of 22 transition metals missed by 0.4 eV per atom on average, and a compound carries its elements' errors in proportion.", "The states at the Fermi level are averaged over about 0.1 eV.", "A label such as As1 counts that element's sites, in the structure's order.", "The formation energy is relative to fcc Sr (ferromagnetic in r²SCAN, unlike the real metal; the moments lower that metal by about 8 meV per Sr atom), fcc Pt and black As (not its usual form).", "Our list of phases has no other structure of this formula, so none was compared."], "structure": {"cell": {"a": 4.503, "b": 16.788, "c": 4.677}, "sites": [["Sr", "4c", 0, 0.1055, 0.25], ["Pt", "4c", 0, 0.3151, 0.25], ["As", "4c", 0, 0.4646, 0.25], ["As", "4c", 0, 0.7461, 0.25]], "relaxed_in": "r²SCAN", "before_relaxation": {"source": "a calculated one from the Alexandria database", "space_group": "Cmcm", "cell": {"a": 4.579, "b": 17.002, "c": 4.653}, "sites": [["Sr", "4c", 0, 0.1064, 0.25], ["Pt", "4c", 0, 0.3158, 0.25], ["As", "4c", 0, 0.4636, 0.25], ["As", "4c", 0, 0.7486, 0.25]]}}, "values": {"formation_energy_eV_per_atom": -0.918, "energy_above_hull_meV_per_atom": 66, "cohesive_energy_eV_per_atom": 4.22, "band_gap_eV": 0.0, "states_at_fermi_level_per_eV_per_atom": 0.29, "unenhanced_sommerfeld_coefficient_mJ_per_K2_per_mol_of_atoms": 0.68, "density_g_per_cm3": 8.13, "volume_Å3_per_atom": 22.1, "magnetic_order": "none", "formation_energy_with_spin_orbit_eV_per_atom": -0.907, "band_gap_with_spin_orbit_eV": 0.0, "states_at_fermi_level_with_spin_orbit_per_eV_per_atom": 0.3, "dimensions_of_bonding": 3, "is_polar": false, "nearest_neighbours_Å": {"Pt–As": 2.51, "Sr–As": 3.26}, "neighbours": {"Sr": "10 As at 3.26 to 3.45 Å", "Pt": "5 As (1 at 2.51, 2 at 2.53 and 2 at 2.55 Å) [distorted PtAs₅ square pyramid]", "As1": "1 Pt at 2.51 Å, 2 As at 2.62 Å and 6 Sr (2 at 3.27 and 4 at 3.45 Å)", "As2": "4 Pt (2 at 2.53 and 2 at 2.55 Å) and 4 Sr (2 at 3.26 and 2 at 3.42 Å)"}, "shortest_distances_of_other_pairs_Å": {"Sr–Pt": 3.51, "Pt–Pt": 3.91}, "lowest_mixture_of_other_formulas": [{"formula": "SrPt4As6", "space_group": "C2/c", "share_of_atoms": 0.55, "formation_energy_eV_per_atom": -0.769, "structure_is_from": "the Materials Project"}, {"formula": "SrAs", "space_group": "P-62m", "share_of_atoms": 0.3, "formation_energy_eV_per_atom": -1.291, "structure_is_from": "the Materials Project"}, {"formula": "SrPtAs", "space_group": "I4_1md", "share_of_atoms": 0.15, "formation_energy_eV_per_atom": -1.164, "structure_is_from": "Alexandria"}], "energy_above_that_mixture_meV_per_atom": 66}, "notes_on_the_results": {"notes": ["Through its 10 As, Sr shares faces with 6 Sr and 5 Pt, edges with 8 Sr, and corners with 4 Sr and 6 Pt. Through its 5 As, Pt shares faces with 5 Sr, edges with 4 Pt, and corners with 6 Sr and 4 Pt (Pt–As–Pt 126 to 133°).", "The relaxed crystal is itself among the listed phases, one built by analogy with a form of BaPtAs₂.", "No moments survive from a start with parallel spins.", "Its electrons could fill whole bands, but these overlap the next by at least 1.41 eV."]}, "run_times": {"relaxation_and_ground_state": ["The learned potential PET-MAD, first guess at the structure, which DFT may not use (8 atoms): 14 s on 4 vCPUs (AMD EPYC).", "Our DFT code, r²SCAN single point, 4 runs (8 atoms): from 11 s (75 k-points, spin-polarised) to 21 s (216 k-points, spin-polarised, light settings) on 4 vCPUs (AMD EPYC), summing to 64 s.", "Our DFT code, r²SCAN relaxation, 2 runs (8 atoms): 10 s (216 k-points, 6 steps) and 15 s (540 k-points, 5 steps) on 16 vCPUs (AMD EPYC).", "Our DFT code, r²SCAN single point with band energies (8 atoms, 280 k-points, bands at 220 k-points): 8 s on 16 vCPUs (AMD EPYC).", "Our DFT code, r²SCAN single point with density of states (8 atoms, 100 k-points, 800-point k-mesh for the density of states): 22 s on 4 vCPUs (AMD EPYC).", "Our DFT code, r²SCAN+SOC single point with density of states (8 atoms, 100 k-points, 800-point k-mesh for the density of states): 31 s on 16 vCPUs (AMD EPYC).", "Together these used 24 vCPU-minutes."]}}